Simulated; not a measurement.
{"formula": "Fe2RuSi", "space_group": "P4mm", "property": "magnetocrystalline anisotropy and orbital moments", "method": {"name": "r²SCAN with spin–orbit coupling, in the projected form, by second variation, summed by tetrahedra", "program": "dft", "known_error": "On 20 ferromagnetic metals in our tests, given their measured structures and orders, it had the measured easy direction for 16 and the anisotropy constant within a factor of two for 10, but another order can reverse its sign. r²SCAN has no unique form for spins that can tilt. On 60 random magnets with small cells, in the DFT code but with smearing, older PAW data and coarser k-meshes, the spin–orbit part in its multicollinear form, which we trust less, differed from the projected form's by a median of 21%, and had the other sign for 6. In the projected form, second variation came within 10% of self-consistent runs for 56 of the 58 of those that had both."}, "notes": ["The anisotropy is for 0 K, and includes the dipolar energy. We haven't tested the orbital moments against measurements.", "The remaining notes are on the crystal's structure and ground state.", "r²SCAN puts the magnetic metals Cr, Fe and Co too low in energy beside many of their compounds, so one that has been made can seem unstable, most of all where that element is among its competing phases.", "r²SCAN can give a metal moments that are too large, or that the real one lacks, and can choose the wrong order."], "caution": "The crystal's structure or ground state is in some doubt; see the notes after the results.", "values": {"anisotropy_constant_MJ_per_m3": 1.36, "anisotropy_energy_meV_per_magnetic_atom": 0.2, "easy_axis": "c", "direction_is_clear_of_the_k_point_error": true, "orbital_moments_μB": {"spins along c": {"Fe1": 0.06, "Fe2": 0.052, "Ru": 0.008}, "spins along a": {"Fe1": 0.048, "Fe2": 0.049, "Ru": 0.01}}}, "structure": {"cell": {"a": 2.914, "c": 5.629}, "sites": [["Fe", "1a", 0, 0, 0], ["Fe", "1b", 0.5, 0.5, 0.2383], ["Ru", "1a", 0, 0, 0.5192], ["Si", "1b", 0.5, 0.5, 0.7657]], "relaxed_in": "r²SCAN", "starting_structure": "a calculated one from the Alexandria database"}, "ground_state": {"method": "r²SCAN", "program": "dft", "energy_above_hull_meV_per_atom": 87, "magnetic_order": "antiferromagnetic"}, "notes_on_the_results": {"notes": ["In the calculated order, spins are parallel out to 4.12 Å, and opposed in all of the Fe1–Fe2 pairs at 4.76 Å and in none at 4.80 Å. An element's sites are numbered as they come in the structure. The real crystal's pattern can be another.", "Spin–orbit coupling is added to the collinear state by second variation. In r²SCAN the spin moments within atomic spheres are Fe1 ±2.09, Fe2 ±3.04, Ru ±0.38, Si ±0.07 μB. The magnetic atoms are taken to be those of Fe1 and Fe2.", "The easy axis is c. Spins at right angles to it, along a, cost 0.203 meV per magnetic atom more, so K = 1.36 MJ/m³, to within about 0.06 from the k-points and how they are summed.", "In meV per magnetic atom, the energy along a less that along c is made of +0.340 from spin–orbit coupling in second variation with smearing, +0.007 from removing the smearing and −0.144 from the dipolar fields between the atoms (without a sample's shape). Half the change in each element's spin–orbit energy is Fe +0.222, Ru +0.112, Si +0.001. That splits what two elements cause together equally between them, and would add up to the first part if second order were exact.", "Orbital moments are means over a site's atoms, projected on orthogonalised (Löwdin) atomic orbitals, in second variation, and positive where parallel to the atom's spin.", "The dipolar part is summed over the spin density of the run without spin–orbit coupling. It leaves out each atom's field on itself, taking an atom to be all the points that lie nearest to it. With touching spheres as the atoms, it would be −0.143 meV per magnetic atom, in place of −0.144.", "In its projected form, r²SCAN sees the spin density only along the direction that is being tested, so a tilt of the spins away from that direction has no exchange field.", "The finest k-mesh has 3,200 points. The directions' energies are summed on it by tetrahedra, which have no smearing but converge more slowly with the k-mesh. The density, the spin and orbital moments and the elements' shares have a Gaussian smearing of 0.1 eV. The PAW data and the cutoff, of 561 eV, are the defaults of the DFT code.", "The remaining notes are on the crystal's structure and ground state.", "Another structure of this formula, one built by analogy in space group F-43m, lies 54 meV per atom below the crystal."]}, "run_times": {"this_property": ["r²SCAN single point (8 atoms, 400 k-points, spin-polarised): 30 s on 4 vCPUs (Intel Xeon).", "NumPy and SciPy, dipolar sum over the spin density: 4 s on 4 vCPUs (Intel Xeon).", "r²SCAN single point with force-theorem magnetic anisotropy, continued from the converged state (8 atoms, 400 k-points, 3,200-point k-mesh for the non-self-consistent bands, spin-polarised): 7.0 min on 4 vCPUs (Intel Xeon).", "Together these used 30 vCPU-minutes."]}}